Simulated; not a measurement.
{"formula": "HfPd7Ge2", "space_group": "I4/mmm", "property": "Bader charges", "method": {"name": "r²SCAN, with Bader's analysis of the density", "program": "our DFT code", "known_error": "In our tests on over 100 crystals, our DFT code's and VASP's mean charges of an element differed by 0.01 e in the median, and by about 0.3 e at most, in perchlorates, where our DFT code's match a calculation with all the electrons."}, "notes": ["Sites are numbered by element in the order of the structure's list, and are given only where an element's atoms differ by 0.05 e or more.", "A Bader charge is not an oxidation state: in a salt it's usually smaller, and in an alloy it also counts how the atoms share the space.", "Our own script averages the atoms' charges, and gives any maximum of the density on a bond between two like atoms of a non-metal or metalloid to those atoms.", "Electrons between the atoms, as in an electride, count as an atom's unless the density has a maximum there.", "The values leave out spin–orbit coupling."], "values": {"mean_charges_e": {"Hf": 1.87, "Pd": -0.4, "Ge": 0.46}, "charges_of_unlike_sites_e": {"Pd1": -0.57, "Pd2": -0.22, "Pd3": -0.45}, "mean_basin_volumes_Å3": {"Hf": 12.5, "Pd": 17.5, "Ge": 13.2}}, "structure": {"cell": {"a": 4.01, "c": 20.079}, "sites": [["Hf", "2a", 0, 0, 0], ["Pd", "2b", 0, 0, 0.5], ["Pd", "4d", 0, 0.5, 0.25], ["Pd", "8g", 0, 0.5, 0.099], ["Ge", "4e", 0, 0, 0.3262]], "relaxed_in": "r²SCAN", "starting_structure": "a calculated one from the Alexandria database"}, "ground_state": {"method": "r²SCAN", "program": "our DFT code", "energy_above_hull_meV_per_atom": 31, "magnetic_order": "none"}, "run_times": {"this_property": ["Our DFT code, r²SCAN single point with Bader charges (10 atoms, 576 k-points): 33 s on 4 vCPUs (AMD EPYC)."]}}